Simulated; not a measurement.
{"formula": "Sc4ZrNi2Bi", "space_group": "I4/mcm", "property": "magnetic ground state among collinear orders", "method": {"name": "r²SCAN", "program": "dft", "known_error": "On metals with no moment on V to Ni or in an f shell in our tests, it told rightly whether a magnet has a net moment or is an antiferromagnet in 4 of 7, gave moments to 7 of 18 that have no magnetic order, and made weak magnets' moments several times too large. Its competing phases and elements may have used any of our builds. Put on one zero, their energies agreed within 0.13 meV per atom in nine of ten, but about one magnetic run in fifty ended in another state."}, "notes": ["The values with spin–orbit coupling rest on a further run, with no atom moved and the spins started along c. All the others leave it out.", "This is the lowest state found from two collinear starts."], "caution": "Some of these results are doubtful; see the notes after them.", "structure": {"cell": {"a": 6.963, "c": 13.539}, "sites": [["Sc", "16l", 0.1578, 0.6578, 0.1322], ["Zr", "4c", 0, 0, 0], ["Ni", "8h", 0.3643, 0.8643, 0], ["Bi", "4a", 0, 0, 0.25]], "relaxed_in": "r²SCAN", "starting_structure": "a calculated one, made by putting other elements into a structure from the Materials Project or the Crystallography Open Database and relaxing it with the learned potential PET-OMat"}, "values": {"magnetic_order": "ferromagnetic", "kind_of_order_is_decided_in_this_method": false, "net_moment_μB_per_formula_unit": 0.33, "magnetisation_T": 0.024, "spin_polarisation_at_fermi_level_percent": -20, "with_spin_orbit": {"net_spin_moment_μB_per_formula_unit": 0.2}, "without_it_on_the_same_k_points": {"net_spin_moment_μB_per_formula_unit": 0.24}}, "ground_state": {"method": "r²SCAN", "program": "dft", "energy_above_hull_meV_per_atom": 50}, "notes_on_the_results": {"notes": ["The polarisation is averaged over about 0.1 eV, and is negative since it favours the minority spin.", "The magnetic order is undecided, since no order with opposed spins was tried. The values are for parallel spins. The moment lies between the atoms. DFT often gives a metal weak moments that the real one lacks, so this one's may not be real.", "Its states at the Fermi level have no value with spin–orbit coupling, since the ground state and the further runs with it and without it don't all have the same net moment, which may or may not be the coupling's doing."]}}